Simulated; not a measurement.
{"formula": "Ca3NbO6", "space_group": "R-3", "property": "magnetic ground state among collinear orders", "method": {"name": "r²SCAN", "program": "dft", "known_error": "On oxides and halides that come out as metals without a U in our tests, it told rightly whether a magnet has a net moment or is an antiferromagnet in 25 of 44, and gave moments to 32 of 38 that have no magnetic order. Its competing phases and elements may have used one too. Put on one zero, their energies agreed within 0.13 meV per atom in nine of ten, but about one magnetic run in fifty ended in another state."}, "notes": ["The moments are spins alone, and a site's is that within a sphere whose radius is about 0.4 of its atom's shortest bond.", "A label such as Nb1 counts that element's sites, in the structure's order.", "Without a U, r²SCAN can turn an insulating oxide or halide with moments into a metal.", "r²SCAN can give a metal moments that are too large, or that the real one lacks, and can choose the wrong order."], "caution": "Some of these results are doubtful; see the notes after them.", "structure": {"cell": {"a": 9.479, "c": 11.047}, "sites": [["Ca", "18f", 0.0399, 0.2688, 0.2055], ["Nb", "3a", 0, 0, 0], ["Nb", "3b", 0, 0, 0.5], ["O", "18f", 0.026, 0.1791, 0.8918], ["O", "18f", 0.0282, 0.1907, 0.4038]], "relaxed_in": "r²SCAN", "starting_structure": "a calculated one from the Alexandria database"}, "values": {"magnetic_order": "ferromagnetic", "kind_of_order_is_decided_in_this_method": false, "net_moment_μB_per_formula_unit": 1.0, "magnetisation_T": 0.081, "site_moments_μB": {"Nb1": -0.03, "Nb2": -0.04, "O1": 0.15, "O2": 0.18}, "spin_polarisation_at_fermi_level_percent": -100, "whole_band_gap_of_the_insulating_spin_eV": 4.78, "list_of_orders": [{"order": "parallel spins", "energy_meV_per_magnetic_atom": 0}, {"order": "parallel spins on O2 with O1 opposed", "energy_meV_per_magnetic_atom": 3.5}, {"order": "parallel spins on O2 with the smaller O2 opposed (0.2 μB on only half of the O)", "energy_meV_per_magnetic_atom": 4.9}, {"order": "no moments", "energy_meV_per_magnetic_atom": 12.6}]}, "ground_state": {"method": "r²SCAN", "program": "dft", "energy_above_hull_meV_per_atom": 99}, "notes_on_the_results": {"notes": ["By their coarse meshes of k-points, the list's energies can be several meV off.", "The polarisation is averaged over about 0.1 eV, and is negative since it favours the minority spin.", "The magnetic order is undecided, since the lowest states are too close to rank with confidence. One of them has a net moment of 0.6 μB per formula unit, and the values are for another.", "This is the lowest state found from 11 collinear starts. The list's distances and energies, per O, are from rougher runs with fewer k-points, on the structure relaxed from parallel spins. With the full k-points, and relaxed only where that promised a gain, the best other state lies 12.6 meV per O higher.", "It is a half-metal, with its gap in the majority spin."]}}